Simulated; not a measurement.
{"formula": "Dy2CuGe6", "space_group": "Amm2", "property": "orbital make-up of the electronic states", "method": {"name": "r²SCAN, with Löwdin's projections of the states", "program": "our DFT code", "known_error": "In our tests on 61 crystals, our DFT code and VASP agreed within 0.05 eV on a centre and 1 point on a share nine times in ten, but another choice of orbitals often changes a share by 10 to 60% of itself, and typically moves a centre by 0.1 eV, or by 0.3 for an early metal's d and 0.7 for a metal's p."}, "notes": ["Our DFT code projects the states on free atoms' orbitals, made orthogonal by Löwdin's method, and our own script averages over energy, so counts and shares are approximate.", "A shell's centre is the mean energy of the middle 80% of its filled states, over all its element's atoms, and its marks are the means around their 10% and 90% points. Its count includes its share of the bonds, so a formally empty shell has one too.", "Energies are from the Fermi level, and states are counted down to −12 eV, or −17 for Dy 5d, Ge 4s and Ge 4p. A shell may have gaps between its marks, so its centre is a mean and needn't be a level. Weight in a distant band can pull a mark far out, and the centre too.", "Densities of states are of both spins, and are converged to about 5%, except beside narrow peaks and in dips. Those at the Fermi level are averaged over about 0.1 eV, so beside a steep edge they take in its tail.", "The rest of the states lies in shells that aren't named, such as most elements' outer s, or in no orbital, as between the atoms. Most metals' empty p shells aren't projected on, so their neighbours' counts and shares take in part of that weight.", "The d shell of Dy is wide enough to take in part of the neighbours' states, so its weight in the filled states and at the Fermi level can be too high.", "The remaining notes are on the crystal's structure and ground state.", "Dy is calculated as trivalent, with its 4f electrons held in the core, so their moment and levels are left out. Its PAW file is pslibrary's, regenerated with an added f projector that was set by agreement with VASP."], "values": {"filled_shells": {"Dy 5d": {"electrons_per_atom": 2.3, "centre_eV": -2.99, "lower_mark_eV": -8.7, "upper_mark_eV": -0.6}, "Cu 3d": {"electrons_per_atom": 9.7, "centre_eV": -4.45, "lower_mark_eV": -5.4, "upper_mark_eV": -3.1}, "Ge 4s": {"electrons_per_atom": 1.4, "centre_eV": -8.86, "lower_mark_eV": -11.7, "upper_mark_eV": -3.9}, "Ge 4p": {"electrons_per_atom": 2.7, "centre_eV": -3.57, "lower_mark_eV": -8.6, "upper_mark_eV": -1.1}}, "states_at_the_fermi_level_per_eV_per_atom": 0.21, "mean_states_per_eV_per_atom_in_ranges_from_the_fermi_level": {"−1.5 to 0 eV": 0.32, "−0.3 to 0 eV": 0.24, "0 to 0.3 eV": 0.19, "0 to 1.5 eV": 0.33}, "shares_at_the_fermi_level_percent": {"Ge 4p": 54, "Dy 5d": 31, "Ge 4s": 8, "Cu 3d": 4, "the rest": 4}, "states_at_the_fermi_level_per_eV_per_atom_of_its_element": {"Dy 5d": 0.28, "Cu 3d": 0.066, "Ge 4s": 0.024, "Ge 4p": 0.17}}, "structure": {"cell": {"a": 4.073, "b": 4.004, "c": 21.279}, "sites": [["Dy", "2a", 0, 0, 0], ["Dy", "2a", 0, 0, 0.3341], ["Cu", "2b", 0.5, 0, 0.5555], ["Ge", "2a", 0, 0, 0.615], ["Ge", "2a", 0, 0, 0.7305], ["Ge", "2b", 0.5, 0, 0.1155], ["Ge", "2b", 0.5, 0, 0.2315], ["Ge", "2b", 0.5, 0, 0.4471], ["Ge", "2b", 0.5, 0, 0.8759]], "relaxed_in": "r²SCAN", "starting_structure": "a calculated one from the Materials Project"}, "ground_state": {"method": "r²SCAN", "program": "our DFT code", "energy_above_hull_meV_per_atom": 59, "magnetic_order_without_4f_moments": "none"}, "notes_on_the_results": {"notes": ["Within 1.5 eV of the Fermi level the density of states, per eV and atom and averaged over about 0.1 eV, is highest (0.52) at the lower end of that range. Within 1.5 eV of the Fermi level it is lowest (0.19) at +0.15 eV."]}, "run_times": {"this_property": ["Our DFT code, r²SCAN single point with density of states (9 atoms, 9×9×9 k-mesh, 4,624-point k-mesh for the density of states): 1.8 min on 16 vCPUs (AMD EPYC)."]}}